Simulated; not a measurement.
{"material": "amorphous SiO₂/largely crystalline HfO₂ with an oxide layer of 50% Pm and 50% Zr, at 3.6×10¹⁴ cations/cm²", "family": "thinner and thicker dipole layers between amorphous silica and largely crystalline hafnia", "design": {"dopant": "Pm", "codopant": "Zr", "share": 50, "cations": 4}, "added_cations_1e14_per_cm2": {"Pm": 1.81, "Zr": 1.81}, "method": "Learned potentials made this structure. NEP89 quenched the two films, and PET-MAD relaxed them, and then, with every mass set to 25 u, melted the middle of the stack at 5000 K, held it at 3200 K for 4.5 ps, cooled it to 1400 K in 9 ps and then to 100 K, and relaxed it. r²SCAN in our DFT code at 500 eV (PAW, Γ point, dipole correction) then relaxed it for up to 12 steps, towards 0.12 eV/Å. Atoms tagged 0 stayed where the potentials put them, and those tagged 2 moved as one body. The undoped stacks' and crystalline oxides' values were calculated beforehand in our DFT code, with the same PAW files. A threshold shift is the vacuum step of a blank, which is the same stack with a layer of HfO₂, less this stack's. The learned potential is poor for open 4f shells, so it melted La in place of Pm, and only the DFT relaxation tells the two apart. There Pm is trivalent, with its 4f electrons held in the core, so their levels are left out of the gap. The blank's layer has as many cations as this one. What HSE06 adds to the blank is taken from a blank with eight. No cell was tested for whether bonds still join the silica to the hafnia.", "check_against_measurements": "At this dose the method failed its check. With La, Al and Y, mean shifts from the blank were 0.165 V off, where predicting no shift gives 0.166, though the three came out in the measured order. From the stack with no layer, which wasn't the check's zero, they were 0.05 V off. The measured values were interpolated or scaled from other doses, and the other elements and quantities are unchecked at this one. No measured shift was compared for Pm. No measured shift was compared for Zr.", "limits": "There is no silicon channel, gate metal or fixed charge, and the layer was put at the interface by hand. The potentials have no explicit long-range electrostatics. PET-MAD's energies favour large dipoles more than r²SCAN's do, so it probably exaggerates differences between layers. The slab's free faces can set its gap. The melt's height is fixed by an assumed volume for each oxide, which the added thickness mostly repeats.", "note": "This is one small glass. Its step scatters from glass to glass by 0.6 to 1.2 V, depending on the layer, so only the mean of many is a prediction. A state's shares are as our DFT code divides it among the atoms, and another division would give other shares.", "caution": "Some of these results are doubtful; see the notes after them.", "zero_of_the_shifts": "The blank only adds HfO₂ to HfO₂, which should shift nothing, yet its vacuum step lies 0.21 ± 0.05 V from that of the stack with no layer, for an unknown cause. So the zero of these shifts is unsure by about that much, and those from the blank were mostly more negative than the measured ones.", "threshold_shift_of_all_cells_V": {"mean": -0.258, "standard_error": 0.069, "cells": 127, "mean_from_the_stack_with_no_layer": -0.045}, "r2SCAN": {"vacuum_step_hafnia_less_silica_eV": -1.633, "slab_gap_eV": 4.109, "highest_filled_state_shares": {"Si": 0.01, "O": 0.96, "Hf": 0.02, "Pm": 0.01, "Zr": 0.0}, "lowest_empty_state_shares": {"Si": 0.0, "O": 0.4, "Hf": 0.6, "Pm": 0.0, "Zr": 0.0}, "threshold_shift_V": 0.056, "largest_force_left_eV_per_angstrom": 0.211, "dopants": {"Pm": {"effective_coordination_number": 6.57, "oxygen_bond_angstrom": 2.475, "share_of_its_oxygens_on_Si": 0.71, "share_of_its_oxygens_on_Hf": 0.64}, "Zr": {"effective_coordination_number": 4.71, "oxygen_bond_angstrom": 2.065, "share_of_its_oxygens_on_Si": 0.2, "share_of_its_oxygens_on_Hf": 0.7}}, "Si_O_Si_bridges": 42, "oxygens_on_one_Si": 12, "O_O_bonds": 0}, "structure_from_the_learned_potentials": {"cell_angstrom": [10.5, 10.5, 28.0], "elements": "Si O O O O Si O Si O O O O O O O O Si O O O O Si Si O Si Si Si Si O O O O O O O O O Si O O O Si Si O O O Si O Si Si Si Si O O Si O O O O O O O Si Si O O Si Si O Si O O O O O O O Hf O O O O O O Hf Hf Hf Hf Hf Hf Hf O O Hf Hf Hf Hf Hf Hf Hf Hf Hf Hf O O O O O Hf O O O Hf O O Hf O O O O O O O O O O O O O Hf O O Hf O O O O O Hf O O O O O O Pm O O O O O Pm Zr O Zr", "tags": "00000110011001011111111110001000100000011011111001110100100101001111111022111212111212111222212111111221221221112122111222122212221122221112211211111111111", "positions_angstrom": [[9.438, 1.567, 7.386], [3.667, 6.087, 7.545], [10.252, 8.343, 5.766], [7.912, 2.169, 7.539], [0.241, 3.894, 8.667], [10.443, 8.199, 12.4], [5.209, 0.868, 11.529], [0.986, 3.529, 7.294], [6.335, 0.138, 7.3], [6.924, 5.462, 11.181], [7.716, 0.37, 11.086], [3.45, 8.221, 9.069], [4.907, 9.695, 5.409], [1.488, 2.125, 10.44], [9.073, 8.654, 8.265], [10.285, 0.33, 11.22], [2.026, 4.922, 11.845], [6.978, 2.86, 11.326], [0.998, 5.411, 10.679], [6.724, 9.619, 13.686], [5.306, 7.724, 14.815], [6.374, 6.89, 10.784], [4.281, 0.551, 12.78], [2.686, 6.038, 12.726], [10.193, 4.954, 9.788], [6.342, 1.71, 7.656], [2.511, 9.424, 8.479], [1.383, 8.343, 5.969], [10.442, 6.884, 13.391], [2.467, 2.821, 7.416], [5.47, 8.047, 7.349], [5.261, 2.635, 6.84], [4.19, 9.414, 13.055], [9.355, 0.16, 6.605], [1.267, 4.969, 6.62], [10.402, 2.577, 6.53], [9.43, 6.233, 9.006], [3.481, 10.419, 5.82], [10.253, 1.352, 8.78], [1.738, 10.212, 9.613], [5.318, 6.59, 9.596], [2.72, 5.62, 6.299], [0.586, 9.7, 16.149], [9.172, 4.247, 10.858], [6.036, 1.685, 9.25], [5.775, 7.604, 12.116], [2.273, 2.565, 11.749], [7.583, 8.795, 6.02], [6.082, 9.27, 6.485], [6.52, 1.442, 10.772], [5.575, 8.537, 13.424], [9.053, 7.702, 9.578], [2.229, 6.995, 5.535], [1.367, 8.843, 12.696], [9.071, 9.065, 6.676], [2.196, 9.582, 5.25], [2.236, 2.544, 15.185], [1.453, 8.596, 7.575], [3.56, 4.339, 5.632], [7.553, 7.816, 10.178], [3.37, 10.364, 7.461], [10.079, 7.984, 10.811], [4.518, 7.212, 8.358], [3.714, 2.834, 6.319], [4.723, 1.156, 14.196], [7.764, 4.274, 13.32], [8.963, 0.256, 12.143], [7.759, 4.205, 11.718], [1.861, 10.229, 15.358], [0.653, 0.84, 9.991], [2.828, 1.245, 12.483], [3.457, 1.497, 5.389], [0.262, 9.877, 20.723], [3.766, 2.103, 20.932], [2.264, 8.424, 19.102], [9.185, 9.245, 12.888], [0.159, 2.61, 17.357], [7.264, 0.631, 22.312], [5.343, 0.768, 18.759], [7.26, 9.877, 20.725], [4.997, 4.653, 14.931], [8.85, 0.85, 18.796], [4.321, 2.44, 16.664], [5.512, 7.038, 22.743], [7.014, 4.606, 18.437], [3.764, 0.629, 22.311], [3.505, 0.917, 15.699], [10.174, 6.218, 15.321], [0.328, 7.724, 18.383], [2.013, 8.468, 21.208], [9.013, 3.221, 21.228], [9.011, 4.595, 22.697], [2.014, 1.781, 22.747], [8.165, 9.301, 14.992], [5.513, 8.468, 21.208], [0.305, 1.196, 18.709], [3.846, 2.55, 18.546], [7.127, 10.329, 18.666], [5.764, 7.619, 16.968], [3.556, 6.19, 18.83], [3.818, 9.739, 18.507], [7.262, 5.887, 22.322], [3.762, 5.888, 22.322], [8.545, 7.462, 15.152], [9.012, 7.036, 22.743], [5.511, 9.842, 22.675], [9.765, 10.405, 15.553], [2.011, 4.595, 22.696], [5.514, 3.22, 21.228], [3.405, 4.49, 17.744], [8.973, 1.318, 13.327], [5.59, 6.1, 18.752], [0.262, 5.887, 22.321], [5.586, 3.376, 19.165], [3.761, 4.628, 20.742], [0.264, 0.631, 22.311], [1.278, 3.567, 12.676], [0.518, 9.916, 17.761], [9.121, 8.339, 19.115], [0.262, 4.629, 20.741], [5.512, 4.596, 22.696], [7.263, 4.629, 20.742], [5.613, 8.69, 18.937], [0.263, 2.106, 20.932], [9.016, 9.84, 22.676], [2.011, 7.037, 22.741], [4.309, 9.78, 16.606], [3.763, 7.351, 20.926], [0.262, 7.35, 20.924], [9.013, 8.466, 21.208], [10.02, 6.032, 17.468], [1.829, 3.062, 19.205], [2.015, 3.22, 21.228], [9.014, 1.78, 22.75], [7.262, 7.35, 20.925], [7.265, 2.105, 20.933], [9.316, 4.472, 15.312], [7.104, 3.46, 16.792], [0.249, 4.413, 18.501], [5.516, 1.78, 22.75], [2.014, 9.842, 22.676], [3.809, 7.252, 17.188], [8.928, 3.89, 19.101], [3.758, 9.876, 20.723], [7.153, 9.336, 16.832], [10.379, 2.523, 14.712], [1.511, 6.015, 18.933], [6.964, 6.018, 16.718], [3.187, 3.842, 11.302], [2.636, 0.863, 18.225], [1.681, 5.511, 15.409], [2.567, 7.696, 14.197], [7.004, 4.596, 15.215], [0.623, 8.054, 16.205], [3.254, 4.211, 15.706]]}, "structure_after_r2SCAN": {"cell_angstrom": [10.5, 10.5, 28.0], "elements": "Si O O O O Si O Si O O O O O O O O Si O O O O Si Si O Si Si Si Si O O O O O O O O O Si O O O Si Si O O O Si O Si Si Si Si O O Si O O O O O O O Si Si O O Si Si O Si O O O O O O O Hf O O O O O O Hf Hf Hf Hf Hf Hf Hf O O Hf Hf Hf Hf Hf Hf Hf Hf Hf Hf O O O O O Hf O O O Hf O O Hf O O O O O O O O O O O O O Hf O O Hf O O O O O Hf O O O O O O Pm O O O O O Pm Zr O Zr", "tags": "00000110011001011111111110001000100000011011111001110100100101001111111022111212111212111222212111111221221221112122111222122212221122221112211211111111111", "positions_angstrom": [[9.438, 1.567, 7.386], [3.667, 6.087, 7.545], [10.252, 8.343, 5.766], [7.912, 2.169, 7.539], [0.241, 3.894, 8.667], [10.327, 8.312, 12.291], [5.214, 0.813, 11.319], [0.986, 3.529, 7.294], [6.335, 0.138, 7.3], [6.894, 5.552, 11.446], [7.816, 0.584, 10.785], [3.45, 8.221, 9.069], [4.907, 9.695, 5.409], [1.746, 2.214, 10.16], [9.073, 8.654, 8.265], [10.422, 0.79, 11.305], [1.851, 5.005, 11.956], [6.824, 2.97, 11.32], [0.929, 5.529, 10.715], [6.607, 9.809, 13.391], [5.102, 8.017, 14.653], [6.355, 6.907, 10.797], [4.261, 0.707, 12.587], [2.396, 5.918, 13.141], [10.185, 4.972, 9.765], [6.342, 1.71, 7.656], [2.511, 9.424, 8.479], [1.383, 8.343, 5.969], [10.032, 6.966, 13.147], [2.467, 2.821, 7.416], [5.47, 8.047, 7.349], [5.261, 2.635, 6.84], [4.054, 9.601, 12.929], [9.355, 0.16, 6.605], [1.267, 4.969, 6.62], [10.402, 2.577, 6.53], [9.43, 6.233, 9.006], [3.481, 10.419, 5.82], [10.253, 1.352, 8.78], [1.714, 10.202, 9.621], [5.358, 6.557, 9.569], [2.72, 5.62, 6.299], [0.586, 10.271, 15.795], [9.099, 4.242, 10.749], [5.966, 1.835, 9.195], [5.621, 7.725, 11.988], [2.222, 2.686, 11.605], [7.583, 8.795, 6.02], [6.082, 9.27, 6.485], [6.498, 1.548, 10.674], [5.456, 8.735, 13.236], [9.06, 7.711, 9.556], [2.229, 6.995, 5.535], [1.263, 8.844, 12.737], [9.071, 9.065, 6.676], [2.196, 9.582, 5.25], [2.044, 3.068, 14.776], [1.453, 8.596, 7.575], [3.56, 4.339, 5.632], [7.583, 7.774, 10.211], [3.37, 10.364, 7.461], [10.135, 8.161, 10.672], [4.518, 7.212, 8.358], [3.714, 2.834, 6.319], [4.765, 1.504, 13.875], [8.056, 4.134, 13.282], [8.964, 0.487, 11.945], [7.762, 4.219, 11.693], [1.928, 10.594, 14.998], [0.758, 0.961, 9.941], [2.789, 1.376, 12.339], [3.457, 1.497, 5.389], [0.248, 10.683, 20.283], [3.753, 2.909, 20.492], [2.134, 9.25, 18.727], [9.154, 9.485, 12.63], [0.159, 3.21, 16.912], [7.251, 1.437, 21.872], [5.295, 1.525, 18.301], [7.247, 10.683, 20.285], [4.949, 5.089, 14.483], [8.814, 1.571, 18.353], [4.22, 3.086, 16.136], [5.499, 7.844, 22.303], [7.071, 5.265, 18.027], [3.751, 1.435, 21.871], [3.419, 1.485, 15.306], [9.958, 6.787, 15.179], [0.263, 8.443, 18.091], [1.999, 9.274, 20.768], [9.0, 4.027, 20.788], [8.998, 5.401, 22.257], [2.001, 2.587, 22.307], [8.129, 10.08, 14.637], [5.5, 9.274, 20.768], [0.255, 1.849, 18.314], [3.869, 3.182, 18.047], [7.074, 11.081, 18.226], [5.83, 8.223, 16.688], [3.575, 6.692, 18.41], [3.778, 10.34, 18.066], [7.249, 6.694, 21.882], [3.749, 6.694, 21.882], [8.602, 8.295, 15.047], [8.999, 7.843, 22.303], [5.498, 10.648, 22.235], [9.848, 11.108, 15.219], [1.997, 5.401, 22.256], [5.501, 4.026, 20.788], [3.479, 5.167, 17.19], [8.624, 1.384, 13.228], [5.667, 6.836, 18.291], [0.249, 6.693, 21.881], [5.528, 4.166, 18.744], [3.748, 5.434, 20.302], [0.25, 1.437, 21.871], [1.013, 3.55, 12.418], [0.473, 10.57, 17.384], [9.044, 9.16, 18.713], [0.248, 5.435, 20.301], [5.499, 5.402, 22.256], [7.25, 5.436, 20.302], [5.638, 9.446, 18.571], [0.25, 2.912, 20.492], [9.002, 10.646, 22.236], [1.998, 7.843, 22.301], [4.344, 10.458, 16.2], [3.75, 8.157, 20.486], [0.249, 8.157, 20.484], [9.0, 9.273, 20.768], [9.805, 6.784, 17.328], [1.876, 3.819, 18.746], [2.002, 4.026, 20.788], [9.001, 2.586, 22.31], [7.249, 8.157, 20.485], [7.252, 2.912, 20.493], [9.216, 5.003, 15.287], [6.987, 3.922, 16.518], [0.285, 5.109, 17.959], [5.502, 2.586, 22.31], [2.001, 10.648, 22.236], [3.82, 8.113, 17.023], [8.977, 4.528, 18.664], [3.745, 10.682, 20.283], [7.084, 10.041, 16.441], [10.092, 3.03, 14.476], [1.554, 6.726, 18.474], [6.961, 6.513, 16.254], [3.108, 4.043, 11.427], [2.631, 1.515, 17.726], [1.44, 6.066, 15.53], [2.541, 8.129, 14.347], [6.889, 4.948, 14.906], [0.636, 8.622, 15.895], [3.082, 4.75, 15.134]]}, "notes_on_the_results": {"known_limit": "Where our DFT code holds a lanthanide's 4f shell in the core, it uses pslibrary's PAW files with an added f projector. That projector was set by agreement with VASP, so a repeat in VASP isn't wholly independent. "}, "run_times": ["melt and quench of 2 cells with the learned potential PET-MAD, 64 runs (155 atoms): 2,363 to 4,359 s each on 4 vCPUs (AMD EPYC, Intel Xeon).", "r²SCAN relaxation in our DFT code, 127 runs (155 atoms): 109 to 729 s each on 16 vCPUs (AMD EPYC, Intel Xeon).", "HSE06 single point in our DFT code, 4 runs (155 atoms): 402 to 594 s each on 16 vCPUs (AMD EPYC)."]}